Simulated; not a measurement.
{"material": "amorphous SiO₂/largely crystalline HfO₂ with an oxide layer of 75% Ge and 25% Pm", "family": "dipole layers between amorphous silica and largely crystalline hafnia", "design": {"dopant": "Ge", "codopant": "Pm", "share": 25}, "added_cations_1e14_per_cm2": {"Ge": 5.44, "Pm": 1.81}, "method": "Learned potentials made this structure. NEP89 quenched the two films, and PET-MAD relaxed them, and then, with every mass set to 25 u, melted the middle of the stack at 5000 K, held it at 3200 K for 4.5 ps, cooled it to 1400 K in 9 ps and then to 100 K, and relaxed it. r²SCAN in our DFT code at 500 eV (PAW, Γ point, dipole correction) then relaxed it for up to 12 steps, towards 0.12 eV/Å. Atoms tagged 0 stayed where the potentials put them, and those tagged 2 moved as one body. The undoped stacks' and crystalline oxides' values were calculated beforehand in our DFT code, with the same PAW files. A threshold shift is the vacuum step of a blank, which is the same stack with a layer of HfO₂, less this stack's. The learned potential is poor for open 4f shells, so it melted La in place of Pm, and only the DFT relaxation tells the two apart. There Pm is trivalent, with its 4f electrons held in the core, so their levels are left out of the gap.", "check_against_measurements": {"summary": "This method missed its check against measured shifts twice. At first, against the stack with no layer, only three of La, Al, Y, Mg and Sc had the right sign, where four were asked. The blank was brought in after that, and Ti, Ta, Sr and three lanthanides were tried, the last with Y standing in for them in the melt. Differences between layers were then 0.32 V off (root mean square), where 0.25 was allowed and predicting no change gives 0.44. Against the blank, ten of the 11 shifts were too negative, and two of the three measured as positive weren't reproduced. The most negative shift was about twice the largest reported for it, and for the four new elements with negative measured shifts, differences were no better than predicting none. So the check supports a large change's direction, and not its size. Most measured doses are unknown, and two values are inferred from abstracts. The other elements, and the gap, thickness and energy, are unchecked.", "properties": {"threshold shift": {"bar": "missed, with differences between layers 0.32 V off, where 0.25 was allowed and predicting no change gives 0.44, and two of three measured positive shifts not reproduced", "least_change_taken_as_resolved": "0.75 V"}}}, "limits": "There is no silicon channel, gate metal or fixed charge, and the layer was put at the interface by hand. The potentials have no explicit long-range electrostatics. PET-MAD's energies favour large dipoles more than r²SCAN's do, so it probably exaggerates differences between layers. The slab's free faces can set its gap. The melt's height is fixed by an assumed volume for each oxide, which the added thickness mostly repeats.", "caution": "Some of these results are doubtful; see the notes after them.", "zero_of_the_shifts": "The blank only adds HfO₂ to HfO₂, which should shift nothing, yet its vacuum step lies 0.26 ± 0.05 V from that of the stack with no layer, for an unknown cause. So the zero of these shifts is unsure by about that much, and those from the blank were mostly more negative than the measured ones. This layer's mean shift is negative from the blank and positive from the stack with no layer, so the calculation doesn't show which way it moves a threshold.", "cells": 126, "threshold_shift_V": {"mean": -0.128, "standard_error": 0.075}, "added_thickness_angstrom": {"mean": 2.697, "standard_error": 0.022}, "slab_gap_r2SCAN_plus_HSE06_opening_eV": {"mean": 4.765, "standard_error": 0.049}, "energy_per_cation_from_crystalline_oxide_eV": {"mean": 0.074, "standard_error": 0.03}, "single_cells_shifts_V": [-0.14, 0.49, 0.24, -0.96, -1.07, 0.9, 1.26, -0.0, -0.42, -1.86, -1.03, -0.89, -0.2, -0.12, -0.74, 1.6, 0.17, -1.02, -0.49, 0.98, -0.53, 1.09, 1.41, 0.39, 0.61, -0.83, 0.48, -2.21, -0.74, -0.77, 0.7, -1.32, -0.39, 0.46, 0.25, -0.72, -0.72, -0.92, -1.47, -0.6, -0.64, -0.23, 1.24, -0.19, -0.15, 0.74, 0.05, 0.26, 1.09, 1.13, 0.34, -0.12, -0.58, 0.53, 1.68, -0.64, 0.09, -0.86, -1.27, -0.28, -0.3, -0.16, -0.51, -0.51, -1.0, -0.46, -0.14, -0.36, 0.5, -0.83, 0.02, 0.69, 0.02, -0.66, -0.8, 0.7, -0.44, -0.35, 0.44, -3.01, 0.35, 0.91, -0.73, -0.19, -0.84, -0.29, -0.4, -0.66, -0.68, 2.12, -0.37, 0.17, 0.19, -0.71, 0.3, -1.28, -1.43, -0.59, 0.22, -0.78, -0.73, 0.88, -0.79, 0.88, 0.9, -0.41, -0.05, 0.47, -0.82, -0.76, 2.42, -0.47, -0.46, 0.72, -0.74, -0.95, 0.88, -0.59, 1.15, 1.26, -0.38, -0.35, 0.1, 0.04, 0.24, 0.26], "report": "Means over 126 cells, each ± its standard error. Learned potentials melted, quenched and relaxed them, and r²SCAN relaxed their middles further.\nLeft out: 1 because an atom of the melt reached an outer face; 1 because the gap was under 0.2 eV.\nThreshold shift from the blank: −0.13 ± 0.08 V. Single cells scatter by 0.84 V, with quartiles of −0.72, −0.25 and +0.43 V.\nThat is a dipole of −0.05 ± 0.03 D for each added cation, counted positive where the hafnia's side is positive.\nFrom the stack with no layer, the shift would be +0.15 ± 0.08 V. The check against measurements didn't settle which zero is better.\nFormal ionic charges on the same atoms, with no electronic screening, would give −0.34 ± 0.29 V from the blank.\nIn 4 of the cells, HSE06 at fixed atoms moves the shift by −0.01 ± 0.03 V. That isn't included.\nNo measured shift was compared for Ge.\nNo measured shift was compared for Pm.\nGe: effective coordination number 4.1, with Ge–O bonds of 1.77 Å. Of its oxygens, 28% also bind Si and 56% Hf. Its depths have a standard deviation of 1.9 Å.\nPm: effective coordination number 5.0, with Pm–O bonds of 2.35 Å. Of its oxygens, 36% also bind Si and 55% Hf. Its depths have a standard deviation of 1.8 Å.\nAgainst the stack with no layer, Si–O–Si bridges change by −1.4 ± 0.2 a cell, and oxygens on just one Si by +3.0 ± 0.4. Against the blank, whose HfO₂ itself opens about two bridges, they change by +0.6 ± 0.2 and −1.1 ± 0.4.\nCells with an O–O bond: 1.\nThickness added to the stack with no layer: +2.70 ± 0.02 Å. The melt was held 2.63 Å taller, by an assumed 36.2 Å³ for each added cation with its oxygen, so this thickness mostly repeats an input.\nGap of the whole slab: 4.77 ± 0.05 eV, against 5.09 in the blank. It is r²SCAN's mean of 3.70 eV, plus the 1.07 eV that HSE06 adds in 4 of the cells.\nIn r²SCAN the highest filled state lies 95% on O, with 33% in the two unmelted outer layers. In r²SCAN the lowest empty state lies 55% on O, 20% on Hf, 20% on Ge, with 18% in the two unmelted outer layers. A state's shares are as our DFT code divides it among the atoms, and another division would give other shares.\nEnergy to take in a cation from GeO₂ (space group 136, relaxed in r²SCAN in VASP) and Pm₂O₃ (space group 206, relaxed in r²SCAN in VASP): +0.07 ± 0.03 eV. It includes what the fast quench leaves in the glass.\nThe learned potential is poor for open 4f shells, so it melted La in place of Pm, and only the DFT relaxation tells the two apart. There Pm is trivalent, with its 4f electrons held in the core, so their levels are left out of the gap.\nr²SCAN's root mean square force on the melted atoms was 0.27 eV/Å before it relaxed them. The largest force left in a cell has a median of 0.10 eV/Å, and is at most 1.32.", "notes_on_the_results": {"known_limit": "Where our DFT code holds a lanthanide's 4f shell in the core, it uses pslibrary's PAW files with an added f projector. That projector was set by agreement with VASP, so a repeat in VASP isn't wholly independent. "}, "run_times": ["melt and quench of 2 cells with the learned potential PET-MAD, 64 runs (167 atoms): 2,065 to 4,726 s each on 4 vCPUs (AMD EPYC, Intel Xeon).", "r²SCAN relaxation in our DFT code, 127 runs (167 atoms): 105 to 1,175 s each on 16 vCPUs (AMD EPYC, Intel Xeon).", "HSE06 single point in our DFT code, 4 runs (167 atoms): 451 to 855 s each on 16 vCPUs (AMD EPYC)."]}